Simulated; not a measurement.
{"formula": "CaRuF6", "space_group": "C2/m", "property": "refractive index and optical absorption", "method": {"name": "r²SCAN+rVV10 by independent particles, moved to HSE06's gap, without excitons, local fields, phonons or spin–orbit coupling", "program": "dft", "known_error": "We have no test on magnets, and in our tests on 54 other crystals with direct gaps over 1.2 eV, it missed the refractive index measured below the gap by 3% on average."}, "notes": ["The onsets share the error of HSE06's gap. In our one test on a magnet of a 4d or 5d metal HSE06's gap was about 2 eV wider than the measured one, and in 44 magnetic insulators of 3d metals it missed by 0.7 eV on average.", "The remaining notes are on the crystal's structure and ground state.", "Without a U, the gap in r²SCAN+rVV10 of a compound with moments on an open d shell can be several times too narrow.", "r²SCAN+rVV10 can choose the wrong magnetic order, or give one to a crystal that really has none."], "caution": "Some of these results are doubtful; see the notes after them.", "values": {"refractive_index_at_long_wavelengths": 1.63, "electronic_permittivity": 2.67, "refractive_index_at_589_nm": 1.66, "refractive_index_at_589_nm_by_polarisation": {"at 5° from b": 1.61, "at 26° from c": 1.67, "at 37° from a": 1.69}, "birefringence_at_long_wavelengths": 0.079, "birefringence_at_589_nm": 0.081, "abbe_number": null, "onset_of_direct_absorption_at_1_per_μm_eV": 2.71, "onset_above_band_gap_eV": 0.08, "onset_of_direct_absorption_at_10_per_μm_eV": 4.14, "direct_absorption_at_589_nm_per_μm": 0, "efficiency_of_an_ideal_solar_cell_0.5_μm_thick_by_direct_absorption_percent": 3.0}, "structure": {"cell": {"a": 5.434, "b": 7.711, "c": 5.111, "beta": 100.85}, "sites": [["Ca", "2a", 0, 0, 0], ["Ru", "2d", 0, 0.5, 0.5], ["F", "4i", 0.2241, 0, 0.6726], ["F", "8j", 0.1718, 0.3359, 0.7616]], "relaxed_in": "r²SCAN+rVV10", "starting_structure": "a calculated one from the Alexandria database"}, "ground_state": {"method": "r²SCAN+rVV10", "program": "dft", "energy_above_hull_meV_per_atom": 23, "magnetic_order": "antiferromagnetic"}, "notes_on_the_results": {"notes": ["Every transition is moved up by 1.86 eV, which makes the least direct gap 2.65 eV, as in HSE06. The band gap in HSE06 is 2.63 eV, and without phonons nothing is absorbed between the two.", "The transition across r²SCAN+rVV10's least direct gap is forbidden or nearly so: its Kane energy 2|p|²/m is under 0.01 eV. No transition at that point up to 3.0 eV higher has a mean Kane energy of 1 eV.", "Some polarisation reaches 1 per μm at 2.69 eV, but from 2.86 to 3.39 eV none does, and only at 4.15 eV do they all. The first polarisation lies at 42° from b and the last along b, 39° apart. In between, the strongest absorption falls back to 0.00 per μm, at 3.00 eV.", "Up to 10 eV, the mean ε₂, smoothed by 0.1 eV, has peaks of 0.31 at 4.2 eV, 2.4 at 6.6 eV and 3.0 at 9.3 eV.", "The mean index rises by 0.0299 from 656 to 486 nm, for an Abbe number of 22.0, which doesn't count, since the crystal absorbs at or near those wavelengths.", "Sunlight (AM1.5G) offers 4.7 mA/cm² above the band gap of 2.63 eV, of which a film 500 nm thick on a mirror, with no reflection at its front, absorbs 1.4. With only the radiative loss of a perfect absorber with that gap, a film's efficiency would be 3.0%. That is as uncertain as the absorption near the edge.", "The shift exceeds the gap that it corrects, so the strength of the absorption near the edge is uncertain. Where that absorption is strong, the index is uncertain too, even at long wavelengths. In a magnet one shift for all transitions is crude, and those within an ion's own shell, which colour many such crystals, are missing. Local fields would lower the index and the absorption most for light polarised perpendicular to its layers. In our tests on four layered semiconductors, that index less the one within the layers was 0.2 to 0.6 too high, so a large birefringence may be half the real one, and a small one many times too small or of the wrong sign.", "A weaker band lies below the main absorption, and the onset at 1 per μm may be either's.", "The remaining notes are on the crystal's structure and ground state.", "The crystal lies 23 meV per atom above another structure of this formula, one built by analogy in space group R-3.", "The ground state leaves out spin–orbit coupling, which is strong on Ru, and can change or remove the moments, and with them the order and any gap."]}, "run_times": {"this_property": ["HSE06 single point with band energies (16 atoms, 40 k-points, bands at 5 k-points, spin-polarised): 40 s on 16 vCPUs (AMD EPYC).", "r²SCAN+rVV10 single point with independent-particle optics (16 atoms, 224 k-points, 135 bands, k·p interpolation between the k-points, spin-polarised): 66 s on 16 vCPUs (AMD EPYC).", "r²SCAN+rVV10 single point with independent-particle optics (16 atoms, 224 k-points, 1 k-point for the optics, 41 empty bands, spin-polarised): 41 s on 16 vCPUs (AMD EPYC).", "Together these used 39 vCPU-minutes."]}}